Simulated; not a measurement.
{"formula": "UO3", "space_group": "Pm-3m", "property": "point defect", "of": {"defect": "O vacancy"}, "method": {"name": "r²SCAN supercell at one k-point, searched from several starting structures in PBEsol, corrected for its size, and set against HSE06's band edges", "program": "VASP 6.6.1, with our DFT code for the band edges and the permittivity, and pydefect 0.10.1 for the correction", "known_error": "Seven anion vacancies' levels were 0.6 eV from measured ones on average; formation energies were 0.5 eV off for Schottky and Frenkel pairs, nearly all in halides, and a like calculation of neutral oxygen vacancies was 0.8 eV off."}, "notes": ["Charges from +2 to 0 were calculated, in a supercell of 48 atoms whose images lie 10.1 Å apart. There, at one mean-value k-point, away from Γ, VASP relaxed six defect structures with PBEsol, and then, with r²SCAN, the best at each charge that the defect held. A relaxation stops, often at its first step in the second functional, once it is predicted to gain under 4 meV more in the first or 8 meV in the second, and that gain is counted. One that runs out of steps may have up to 50 meV left. The size correction (after Kumagai and Oba) uses a static permittivity of 23.", "The remaining notes are on the crystal's structure and ground state.", "A real form can lie above another if it is made at high pressure or temperature. DFT can also misrank two forms, as r²SCAN puts rutile above anatase, and hcp Co above bcc.", "Where empty 5f levels set the gap, that in r²SCAN can be far narrower than a hybrid functional's, and we haven't tested it against measurement.", "With spin–orbit coupling a gap in r²SCAN is usually too narrow, so it needn't be nearer the real one than the gap without."], "caution": "Some of these results are doubtful; see the notes after them.", "structure": {"cell": {"a": 4.14}, "sites": [["U", "1a", 0, 0, 0], ["O", "3d", 0.5, 0, 0]], "relaxed_in": "r²SCAN", "starting_structure": "a measured one from the Crystallography Open Database"}, "values": {"host_band_gap_eV": 3.24, "stable_charges": [2, 1, 0], "further_charges_may_be_stable": true, "transition_levels": [{"charges": "+2/+1", "above_valence_band_eV": 1.89, "below_conduction_band_eV": 1.35}, {"charges": "+1/0", "above_valence_band_eV": 2.6, "below_conduction_band_eV": 0.64}], "formation_energy_with_fermi_level_at_valence_band_top_eV": {"+2": -1.91, "+1": -0.02, "0": 2.58}, "formation_energy_with_fermi_level_in_mid_gap_eV": 1.33, "growth_for_these_energies": {"chemical_potentials_from_elements_at_0_K_eV": {"O": -0.81}, "in_equilibrium_with": ["solid U₃O₈"]}, "unpaired_electrons": {"+2": 0, "+1": 1, "0": 2}, "capture_of_a_carrier": {"charge_before": 1, "captures": "hole", "zero_phonon_line_eV": 1.89, "relaxation_energy_eV": 0.57, "mean_phonon_energy_meV": 151, "huang_rhys_factor": null, "classical_barrier_to_nonradiative_capture_eV": 0.78, "emission_peak_if_radiative_eV": 1.32, "emission_width_at_300_K_eV": 0.69}}, "ground_state": {"method": "r²SCAN", "program": "our DFT code", "energy_above_hull_meV_per_atom": 19, "magnetic_order": "none"}, "notes_on_the_results": {"notes": ["The perfect crystal gains by a distortion that a defect or a carrier set off in another calculation, so it is probably unstable at 0 K, and these numbers are for the undistorted form.", "Aligned by the mean electrostatic potential, HSE06's valence-band top lies 0.70 eV below r²SCAN's, and its conduction-band bottom 0.68 eV above r²SCAN's, whose gap is 1.86 eV with the supercell's settings. These values leave out spin–orbit coupling, which narrows the ground state's gap by 0.84 eV. Unless it is said below, a deep level stays put while those edges move, so its depth changes by that edge's shift.", "At a charge of +2, its 2 nearest U (at first 2.07 Å away) move about 0.1 Å outwards. At a charge of +1, with one unpaired electron and 89% of the atoms' spin on one U, its 2 nearest U (at first 2.07 Å away) move about 0.1 Å outwards. At a charge of 0, with two unpaired electrons and 88% of the atoms' spin on two U, its 2 nearest U (at first 2.07 Å away) move about 0.1 Å outwards.", "By these energies the crystal can't form from O₂ at 1000 K and 1 bar (−1.10 eV for O), so the growth that needs the least of that gas is taken, whether or not it is the best.", "At a charge of +1 the defect can capture a hole from the valence-band top, which frees 1.89 eV. The atoms then move, by 2.9 amu^½ Å in mass-weighted distance, and give 0.57 eV to phonons, so the emission peaks at 1.32 eV. Of that relaxation, 0.36 eV is the correction for the cell's size, mostly for the ions' polarisation beyond it. The motion and its forces are only those within the cell. By the forces that set off that motion, the phonons' mean energy is 151 meV, and so the Huang–Rhys factor is 3.7. That makes the band 0.69 eV wide at half its height in the cold, and 0.69 eV at 300 K. The two states' parabolas cross 0.78 eV up, which is the classical barrier to capture without light. Any error in HSE06's gap passes into these energies. Stiff modes rule the phonons' mean energy, and far softer ones the atoms' motion, so that Huang–Rhys factor can't be trusted. In our tests in GaN, this method's emission peaks were 0.15 to 0.9 eV too low.", "Much of the conduction-band bottom lies on U, whose 5f levels r²SCAN misplaces, so the defect's levels are less sure than usual. No run was made at a negative charge, since the search stops where PBEsol shows no level of the defect's own for more electrons, so such a state isn't ruled out.", "With the Fermi level less than 0.95 eV above the valence-band top its energy is below zero, so it would form until it had pushed the Fermi level back.", "Each charge's spin was chosen at a k-point that splits degenerate levels, and in PBEsol unless another came close there, so a higher one may be the true one. HSE06 often makes so wide a gap too narrow, by a few tenths of an eV or, in the widest, by over 2 eV, so levels may lie further from one edge or both than is given, and one just inside the true gap may be missed. The edges' error also passes into the formation energies of charged states, and of those with a shallow or localised carrier.", "The remaining notes are on the crystal's structure and ground state.", "The crystal lies 19 meV per atom above another structure of this formula, one from our own calculations in space group I4/mmm."]}, "run_times": {"this_property": ["Our DFT code, r²SCAN single point (4 atoms, 128 k-points): 2 s on 4 vCPUs (AMD EPYC).", "Our DFT code, HSE06 single point (4 atoms, 128 k-points): 5 s on 16 vCPUs (Intel Xeon).", "Our DFT code, r²SCAN single point with band energies (4 atoms, 256 k-points, bands at 4 k-points): 6 s on 4 vCPUs (Intel Xeon).", "Our DFT code, r²SCAN DFPT Γ-point phonons, permittivity and Born charges with their ground state (4 atoms, 256 k-points, 256-point k-mesh for the field's response in a reduced basis, 800-point k-mesh for the sum of the electric susceptibility): 91 s on 4 vCPUs (Intel Xeon).", "pydefect, finite-size charge corrections, 7 runs: 2 to 4 s each on 4 vCPUs, summing to 20 s.", "Its runs, timed or not, include those on the perfect crystal, and any on an element, but not those behind its hull of competing phases."]}}